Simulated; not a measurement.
{"step": "MoHCp(CO)3* → MoHCp(CO)2* + CO*", "abbreviations": {"Cp": "cyclopentadienyl, C5H5"}, "face": "Mo(110)", "about": "Part of a network of reactions for the thermal atomic layer deposition of Mo on itself. The slab was cut from the crystal at rev-vdW-DF2's lattice (a = 3.149 Å), and is 6.7 Å thick, with its lowest 50% of atoms held. In rev-vdW-DF2's tests of this slab with Cl, CO and an adatom, a finer k-mesh than the energies' moved an energy of adsorption by up to 0.03 eV (1.5%), a wider cell (where the site was the same) by 0.02 eV (0.8%), and more held layers by 0.02 eV (0.9%), where the percentages are of those energies' mean size. ", "method": "Plane-wave PAW DFT in our DFT code. rev-vdW-DF2 made the structures and vibrations, from starts that learned potentials proposed, and r²SCAN+rVV10, optB88-vdW and RPBE are single points on those structures. optB88-vdW is close kin to rev-vdW-DF2, so their agreement shows little, and RPBE has no dispersion, so it binds large fragments too weakly. A star marks what is adsorbed. Each fragment is alone in its cell on a clean face, where a film that grows is crowded and rough. Energies are electronic, with no zero-point energy unless they say so. The slab is Mo100, with its lowest 50 atoms held, in a cell of 1.75 nm² by 25 Å, with a dipole correction. Its k-mesh is 2×2 shifted for structures and 3×3 for energies, which are extrapolated from a Gaussian smearing of 0.2 eV. Each energy had a search for lower electronic states. rev-vdW-DF2's also tested for a magnet, and the other methods have spin only where it found one. Wavenumbers are with the slab held still, so by the reduced mass the stretch of a bond to one of its atoms is too low, by up to about half where that atom is much the lighter. Reactants and products are each at their lowest found, and apart, from runs that aren't among those timed here. For a metal complex that any cycle doses, a whole silane, H2, O2, O3 and N2O, that is only among the forms in which it lands from the gas. Free molecules and solids were relaxed in rev-vdW-DF2 too, in cells and meshes of their own, and each method has one cutoff for them and the slab. Atoms count as bonded within 1.22 times the sum of their covalent radii plus 0.1 Å, and hollows of different stacking aren't told apart.", "search": "The learned potential PET-MAD began 18 scans and 40 guesses with the bonds half made, and refined the lowest, which it also tried at 24 other places. Another learned potential climbed from 32 copies of the lowest tops. DFT tried 1 of the lowest paths, and a lower one may exist. Moves between sites and conformers are taken to be faster than the step. One calculator jumped between all these structures, which is the likely cause of any warning on its trajectory's energy.", "known_errors": ["Against 15 barriers of small molecules on Ru, Rh, Ir and NiAl, derived from measurements (three are those of functionals that match molecular beams, one of them RPBE), the mean absolute error was 0.41 eV (46% of the mean size) in rev-vdW-DF2, 0.50 (55%) in r²SCAN+rVV10, 0.35 (39%) in optB88-vdW and 0.16 (18%) in RPBE. On average rev-vdW-DF2 put the 7 from the gas 0.56 eV (77%) too low, the 5 splittings on the surface 0.29 eV (31%) too low and the 3 recombinations 0.28 eV (22%) too high. In rev-vdW-DF2, 29 differences between them of over 0.2 eV (0.87 on average) were 58% off, and 86% had the right sign. So rev-vdW-DF2 missed our pass mark (0.2 eV and 25%, with differences under 50% off and 85% right in sign). RPBE met it. Trends between faces are barely tested. No measured case had a halogen, a precursor or a large ligand, or was on Mo or a silicide.", "In all 26 whole reactions that were checked against tabulated enthalpies (of metal halides, carbonyls and RuO₄), all four methods put the way from the gaseous precursor to the film too far uphill, by a mean 1.6 to 1.9 eV a molecule (47% to 57% of the mean size). Their spread doesn't show this error, and how it's shared among the steps is unknown.", "A random 162 steps were searched again on PET-MAD alone, about three times as hard and from another seed. In rev-vdW-DF2 its top was over 0.1 eV lower (about 14% of a typical barrier) in 24, and that much higher in 11. Only 10 of the lower ones were converged saddles that lead to the products, and those were at most 0.5 eV lower.", "As a test of the program alone, VASP made r²SCAN+rVV10 single points on the same structures for 1099 steps of smaller fragments without spin. Its barriers differed from our DFT code's by a mean 0.004 eV (0.6% of their mean size), and by at most 0.03."], "outcome": "The top is a saddle that was converged on DFT's forces, with a negative curvature along its mode. DFT relaxations from its two sides gave the structures before and after it. Those could stop at 0.05 eV/Å, so either may be a shelf and no true minimum.", "top_above_the_reactants_eV": {"rev-vdW-DF2": 0.03, "r²SCAN+rVV10": 0.01, "optB88-vdW": 0.02, "RPBE": 0.01, "range": "0.02 eV, of values near zero (0.02 eV without RPBE)"}, "top_above_the_free_molecule_eV": {"rev-vdW-DF2": -5.45, "r²SCAN+rVV10": -5.97, "optB88-vdW": -5.22, "RPBE": -2.88, "range": "3.09 eV, 63% of their mean size (0.75 eV without RPBE)", "signs": "agree"}, "reaction_energy_eV": {"rev-vdW-DF2": -0.61, "r²SCAN+rVV10": -0.73, "optB88-vdW": -0.61, "RPBE": -0.77, "range": "0.16 eV, 24% of their mean size (0.12 eV without RPBE)", "signs": "agree"}, "rates": {"about": "By transition-state theory, at kT/h over the highest in free energy of the top and the two sides, with no tunnelling, diffusion or count of equivalent paths. Where two fragments meet, a constant is per site, and is to be multiplied by both coverages. The adsorbate's atoms vibrate harmonically on a rigid slab, with imaginary modes and those under 50 cm⁻¹ raised to that, which understates the entropy of what is loosely bound.", "°C": [200, 300, 400], "forward": {"rev-vdW-DF2_zero_point_change_to_the_top_eV": 0.0, "rev-vdW-DF2_prefactor_over_the_top_at_300_°C_per_s": "4.1e+12", "log10_rate_constant_per_s": {"rev-vdW-DF2": [12.3, 12.4, 12.4], "r²SCAN+rVV10": [12.5, 12.5, 12.5], "optB88-vdW": [12.4, 12.5, 12.5], "RPBE": [12.5, 12.5, 12.5], "range": [0.2, 0.1, 0.1], "range_without_RPBE": [0.2, 0.1, 0.1]}}, "backward": {"rev-vdW-DF2_zero_point_change_to_the_top_eV": 0.02, "rev-vdW-DF2_prefactor_over_the_top_at_300_°C_per_s": "6.3e+11", "log10_rate_constant_per_s": {"rev-vdW-DF2": [4.9, 6.1, 6.9], "r²SCAN+rVV10": [3.8, 5.2, 6.1], "optB88-vdW": [5.0, 6.1, 7.0], "RPBE": [3.3, 4.8, 5.8], "range": [1.7, 1.3, 1.2], "range_without_RPBE": [1.2, 0.9, 0.9]}}, "from_the_gas": {"about": "Of an ideal gas that is trapped at every collision, and then either leaves or takes this step, on 15 sites a nm².", "collisions_per_site_and_s_at_10_Pa": [5100.0, 4700.0, 4300.0], "log10_chance_per_collision": {"rev-vdW-DF2": [0.0, 0.0, 0.0], "r²SCAN+rVV10": [0.0, 0.0, 0.0], "optB88-vdW": [0.0, 0.0, 0.0], "RPBE": [0.0, 0.0, 0.0], "range": [0.0, 0.0, 0.0], "range_without_RPBE": [0.0, 0.0, 0.0]}}}, "in_rev-vdW-DF2": {"apart": {"MoHCp(CO)3*": "Mo to 3 Mo; C to 3 Mo (×2); O to 2 Mo (×2); C to 2 Mo; O to 1 Mo; H to 1 Mo", "MoHCp(CO)2*": "Mo to 3 Mo; C to 3 Mo (×2); O to 2 Mo (×2); H to 2 Mo", "CO*": "C to 2 Mo; O to 1 Mo"}, "along_the_path": {"before": {"eV_against_the_top_on_the_structures_mesh": -0.03, "parting_Mo1–C14_Å": 2.21, "bonded": "Mo to 3 Mo; C to 3 Mo (×2); O to 2 Mo (×2); C to 2 Mo; O to 1 Mo; H to 1 Mo"}, "top": {"eV_against_the_top_on_the_structures_mesh": 0.0, "parting_Mo1–C14_Å": 2.45, "bonded": "Mo to 3 Mo; C to 3 Mo (×2); O to 2 Mo (×2); C to 2 Mo; O to 1 Mo; H to 1 Mo"}, "after": {"eV_against_the_top_on_the_structures_mesh": -0.37, "parting_Mo1–C14_Å": 3.49, "bonded": "Mo to 3 Mo; C to 3 Mo (×3); O to 2 Mo (×2); H to 2 Mo"}}, "at_the_top": {"bonds_to_the_slab_Å": {"Mo1–Mo(s)": [2.83, 2.88, 2.92], "C12–Mo(s)": [2.17, 2.23, 2.38], "O13–Mo(s)": [2.16, 2.26], "C14–Mo(s)": [2.0, 2.29], "O15–Mo(s)": [2.3], "C16–Mo(s)": [2.15, 2.27, 2.27], "O17–Mo(s)": [2.13, 2.29], "H18–Mo(s)": [1.9]}, "own_bonds_Å": {"Mo1–C2": 2.33, "Mo1–C4": 2.36, "C2–C4": 1.43, "Mo1–C6": 2.35, "C4–C6": 1.42, "Mo1–C8": 2.32, "C6–C8": 1.43, "Mo1–C10": 2.3, "C2–C10": 1.43, "C8–C10": 1.43, "Mo1–C12": 2.03, "C12–O13": 1.36, "Mo1–C14": 2.45, "C14–O15": 1.24, "Mo1–C16": 2.07, "C16–O17": 1.37, "Mo1–H18": 1.87}, "bader_charge_e": -2.81, "bader_charges_e": {"Mo1": 1.29, "C2": -0.11, "C4": -0.12, "C6": -0.12, "C8": -0.11, "C10": -0.12, "C12": -0.22, "O13": -1.08, "C14": 0.2, "O15": -1.13, "C16": -0.28, "O17": -1.07}, "work_function_eV": {"clean": 4.84, "with_it": 4.32}, "d_band_centre_of_the_bonded_atoms_when_clean_eV": -0.2, "largest_move_of_a_slab_atom_Å": 0.24, "wavenumbers_cm-1": "108i 56 65 73 115 141 157 216 231 237 249 290 314 346 357 363 377 382 407 438 471 478 510 568 594 596 710 809 817 821 822 839 903 908 996 999 1023 1047 1049 1066 1107 1124 1245 1256 1346 1350 1411 1413 1445 3136 3140 3150 3152 3160", "structure_Å": "Mo1 0.00 0.00 2.42; C2 1.22 0.61 4.30; H3 2.09 1.26 4.21; C4 -0.12 1.01 4.55; H5 -0.47 2.04 4.66; C6 -0.94 -0.15 4.57; H7 -2.01 -0.17 4.70; C8 -0.10 -1.29 4.34; H9 -0.42 -2.32 4.29; C10 1.24 -0.82 4.17; H11 2.11 -1.44 3.97; C12 0.05 -1.80 1.48; O13 0.48 -3.05 1.76; C14 -1.09 2.09 1.73; O15 -2.17 2.40 2.26; C16 1.69 0.68 1.44; O17 3.02 0.69 1.75; H18 -1.80 -0.09 1.93; Mo(s) -1.63 -0.73 0.16; Mo(s) 1.13 -0.74 -0.07; Mo(s) 0.23 1.92 0.24; Mo(s) -0.76 -3.27 0.01; Mo(s) 2.01 -3.34 0.12; Mo(s) -2.62 1.95 0.04; Mo(s) 2.95 1.93 0.02; Mo(s) 3.87 -0.67 0.12"}}, "notes": ["Whatever has over nine atoms other than H is in a wider cell than the rest. Each energy is taken against its own cell's clean slab."], "doubts": ["Some of these results are doubtful; see the notes after them."], "notes_on_the_results": {"doubts": ["On PET-MAD the molecule broke as it landed in 49 of 112 tries, so it probably also has a faster way to split than this one."]}, "run_times": ["a search for a fragment's poses with the learned potential PET-MAD (118 atoms): 1,747 s on 16 vCPUs (AMD EPYC).", "a search for a step's saddles with the learned potential PET-MAD (118 atoms): 1,671 s on 16 vCPUs (AMD EPYC).", "rev-vdW-DF2 search for a saddle and its ends in our DFT code, with the learned potential PET-MAD choosing the steps, 2 runs (118 atoms): 1,196 to 5,025 s each on 16 vCPUs (AMD EPYC, Intel Xeon).", "rev-vdW-DF2 relaxation of a slab in our DFT code (100 atoms): 112 s on 16 vCPUs (AMD EPYC).", "rev-vdW-DF2 single point on a slab in our DFT code, with a search for lower electronic states, 3 runs (100 to 118 atoms): 64 to 1,973 s each on 16 vCPUs (AMD EPYC, Intel Xeon).", "r²SCAN+rVV10 single point on a slab in our DFT code, with a search for lower electronic states, 2 runs (100 to 118 atoms): 253 to 269 s each on 16 vCPUs (AMD EPYC).", "optB88-vdW single point on a slab in our DFT code, with a search for lower electronic states, 2 runs (100 to 118 atoms): 78 to 174 s each on 16 vCPUs (AMD EPYC).", "RPBE single point on a slab in our DFT code, with a search for lower electronic states, 2 runs (100 to 118 atoms): 63 to 95 s each on 16 vCPUs (AMD EPYC).", "searches for saddles and their ends with a learned potential, and not DFT (118 atoms): 29 s on one shared H100.", "rev-vdW-DF2 force constants of an adsorbate by finite differences in our DFT code, 3 runs (118 atoms): 1,200 to 2,555 s each on 16 vCPUs (AMD EPYC, Intel Xeon)."]}